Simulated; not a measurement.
{"formula": "Li3Cr3GeO8", "space_group": "R-3m", "property": "magnetic ground state among collinear orders", "method": {"name": "r²SCAN+U (U = 1 eV on Cr)", "program": "dft", "known_error": "On oxides and halides with a U in our tests, it told rightly whether a magnet has a net moment or is an antiferromagnet in 158 of 184, missed measured ordered moments by 0.3 μB on average, and gave an order to 10 of 11 that really have none. Its competing phases and elements may have used any of our builds. Put on one zero, their energies agreed within 0.13 meV per atom in nine of ten, but about one magnetic run in fifty ended in another state."}, "notes": ["The moments are spins alone, and a site's is that within a sphere whose radius is about 0.4 of its atom's shortest bond.", "In our tests on oxides, the gap in r²SCAN with a U missed measured ones by 0.5 eV on average, and was about as often too wide as too narrow."], "caution": "Some of these results are doubtful; see the notes after them.", "structure": {"cell": {"a": 5.802, "c": 14.484}, "sites": [["Li", "9d", 0.5, 0, 0.5], ["Cr", "9e", 0.5, 0, 0], ["Ge", "3a", 0, 0, 0], ["O", "6c", 0, 0, 0.2587], ["O", "18h", 0.1581, 0.8419, 0.0714]], "relaxed_in": "r²SCAN+U (U = 1 eV on Cr)", "starting_structure": "a calculated one from the Alexandria database"}, "values": {"magnetic_order": "antiferromagnetic", "kind_of_order_is_decided_in_this_method": false, "net_moment_μB_per_formula_unit": 0.0, "site_moments_μB": {"Cr": [2.43, -2.43]}, "list_of_orders": [{"order": "the ground state's order (spins opposed in 2/3 of the Cr–Cr pairs at 2.91 Å, 1/3 at 5.04 Å and 1/3 at 5.10 Å)", "energy_meV_per_magnetic_atom": -28}, {"order": "spins opposed in 2/3 of the Cr–Cr pairs at 2.91 Å, 1/3 at 5.04 Å and 2/3 at 5.10 Å", "energy_meV_per_magnetic_atom": -28}, {"order": "spins opposed in 2/3 of the Cr–Cr pairs at 2.91 Å, 2/3 at 5.04 Å and 1/3 at 5.10 Å", "energy_meV_per_magnetic_atom": -27}, {"order": "spins opposed in 2/3 of the Cr–Cr pairs at 2.91 Å, 2/3 at 5.04 Å and 2/3 at 5.10 Å", "energy_meV_per_magnetic_atom": -27}, {"order": "parallel spins", "energy_meV_per_magnetic_atom": 0}]}, "ground_state": {"method": "r²SCAN+U", "program": "dft", "energy_above_hull_meV_per_atom": 22}, "notes_on_the_results": {"notes": ["By their coarse meshes of k-points, the list's energies can be several meV off.", "The magnetic order is undecided, since the lowest states are too close to rank with confidence. One of them has a net moment of 3.0 μB per formula unit, and the values are for another. Spins are opposed in 2/3 of the Cr–Cr pairs at 2.90 Å. The spins form (110) layers 1.5 Å apart, two up and two down.", "This is the lowest state found from eight collinear starts. The list's distances and energies, per Cr, are from rougher runs with fewer k-points, on the structure relaxed from parallel spins. With the two compared states relaxed and with the full k-points, this state lies 34 meV per Cr below parallel spins. In rougher runs, whose k-points may differ, another magnetic order lies only 0.8 meV per Cr above the one that is given, and has a gap in r²SCAN+U that is about 0.3 eV narrower. The list leaves out further states, from −16.6 up.", "By our own fit to the orders' energies, the Cr–Cr pairs at 2.91 Å favour opposed spins, yet this order has 1/3 of them parallel. So a non-collinear order, which this search leaves out, is likely to be lower on the undistorted crystal, although this order's distortion can make up for that.", "In its magnetic order, a distortion shifts atoms by up to 0.02 Å, which is averaged out in the structure that is given."]}}